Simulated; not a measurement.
{"formula": "Y2OTe2", "space_group": "Ibam", "property": "band gap under pressure", "method": {"name": "r²SCAN+rVV10, from cells of slightly less and more volume with the shape and atoms relaxed, at 0 K", "program": "dft", "known_error": "In our tests of r²SCAN on nine mostly stiff crystals without moments, the gap's dE/d ln V was on average 1.0 eV from the measured one and its dE/dP 7 meV per GPa, though a soft crystal's error per GPa can be many times that."}, "notes": ["The remaining notes are on the crystal's structure and ground state.", "With spin–orbit coupling a gap in r²SCAN+rVV10 is usually too narrow, so it needn't be nearer the real one than the gap without."], "caution": "Some of these results are doubtful; see the notes after them.", "structure": {"cell": {"a": 7.088, "b": 11.799, "c": 5.929}, "sites": [["Y", "8j", 0.1898, 0.0936, 0], ["O", "4a", 0, 0, 0.25], ["Te", "8j", 0.146, 0.354, 0]], "relaxed_in": "r²SCAN+rVV10", "starting_structure": "a calculated one from the Alexandria database"}, "values": {"gap_slope_with_pressure_meV_per_GPa": -54.1, "gap_slope_with_log_volume_eV": 3.77, "least_direct_gap_slope_with_log_volume_eV": 3.73, "hydrostatic_bulk_modulus_GPa": 69.7}, "ground_state": {"method": "r²SCAN+rVV10", "program": "dft", "energy_above_hull_meV_per_atom": 102, "band_gap_eV": 0.19, "band_gap_with_spin_orbit_eV": 0.0, "magnetic_order": "none"}, "notes_on_the_results": {"notes": ["With 1% less and more volume (steps of 0.01 in ln V), and the shape and atoms relaxed, the pressure changes by +0.71 and −0.68 GPa, which is a bulk modulus of 69.7 GPa. Each 1% of volume changes a by 0.59%, b by 0.16% and c by 0.25%.", "The r²SCAN+rVV10 gap changes by −38 meV when squeezed and by +37 meV when stretched, so dE/d ln V is 3.77 eV and dE/dP is −54.1 meV per GPa.", "The least direct gap changes by −38 meV when squeezed and by +37 meV when stretched, so its dE/d ln V is 3.73 eV and its dE/dP is −53.4 meV per GPa.", "Spin–orbit coupling closes the gap in r²SCAN+rVV10, so these values, which leave it out, may be far off.", "The remaining notes are on the crystal's structure and ground state.", "In r²SCAN+rVV10, a gap as narrow as this crystal's is often half the real one, or less."]}, "run_times": {"this_property": ["r²SCAN+rVV10 relaxation in a fixed cell, 8 runs (10 atoms, 160 k-points): from 6 s (3 steps) to 20 s (4 steps) on 16 vCPUs, summing to 84 s.", "r²SCAN+rVV10 single point with band energies, 3 runs (10 atoms, 120 k-points): from 9 s (bands at 100 k-points) to 18 s (bands at 102 k-points) on 16 vCPUs (Intel Xeon), summing to 38 s.", "Together these used 33 vCPU-minutes."]}}